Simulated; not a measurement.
{"formula": "Sr2LaIrO6", "space_group": "R-3", "property": "band gap", "method": {"name": "HSE06, without phonons or spin–orbit coupling", "program": "dft", "known_error": "In our one test on a magnet of a 4d or 5d metal HSE06's gap was about 2 eV wider than the measured one, and in 44 magnetic insulators of 3d metals it missed by 0.7 eV on average."}, "notes": ["The least direct gap is taken within one spin.", "HSE06's band edges were sought on its k-mesh, at points where the ground state's bands lie at or near their edges, and where its own levels pointed to a narrower gap. So a place that symmetry doesn't fix is usually taken from those bands, and is only rough.", "HSE06 with spin–orbit coupling isn't set up here for magnets.", "Spin–orbit coupling, which is left out, may change this gap.", "Coordinates of k are in the reciprocal axes of the conventional cell.", "The remaining notes are on the crystal's structure and ground state.", "Without a U, r²SCAN can turn an insulating oxide or halide with moments into a metal.", "The magnetic orders were compared without spin–orbit coupling, which is strong on Ir, and can change which is lowest.", "r²SCAN can give a metal moments that are too large, or that the real one lacks, and can choose the wrong order."], "caution": "Some of these results are doubtful; see the notes after them.", "values": {"band_gap_eV": 1.1, "gap_type": "indirect", "valence_top_at": "near k = (0.52, 0.06, 0)", "conduction_bottom_at": "Γ", "least_direct_gap_eV": 1.47, "least_direct_gap_at": "near k = (0.31, 0.09, 0.02)", "band_gap_with_spin_orbit_eV": null}, "structure": {"cell": {"a": 6.058, "c": 13.977}, "sites": [["Sr", "6c", 0, 0, 0.2637], ["La", "3a", 0, 0, 0], ["Ir", "3b", 0, 0, 0.5], ["O", "18f", 0.0402, 0.4351, 0.2467]], "relaxed_in": "r²SCAN", "starting_structure": "a calculated one, made by putting other elements into a structure from the Materials Project or the Crystallography Open Database and relaxing it with the learned potential PET-OMat"}, "ground_state": {"method": "r²SCAN", "program": "dft", "energy_above_hull_meV_per_atom": 40, "band_gap_eV": 0.0, "band_gap_with_spin_orbit_eV": 0.0, "magnetic_order": "ferromagnetic"}, "notes_on_the_results": {"notes": ["Both edges belong to the minority spin.", "HSE06 can hold up moments and open a false gap in a compound of a 4d or 5d metal that is really a metal, as many ruthenates and molybdates are.", "The structure was relaxed as a metal's, since r²SCAN leaves it no gap.", "The remaining notes are on the crystal's structure and ground state.", "Another structure of this formula, one built by analogy with a form of Sr₂CeIrO₆, in space group P2_1/c, lies 6 meV per atom below the crystal.", "The Ir ions lie on a symmetry axis and, by a rough count from the net moment, may have their d level partly filled. Uniform strains that split it led to no clearly lower state, but no run started from a Jahn–Teller distortion that alternates from ion to ion. So r²SCAN could have missed a gap that needs such a distortion, or an order of the orbitals or charges.", "Spin–orbit coupling takes the ground state's density of states at the Fermi level from 0.17 to 0.20 per eV per atom.", "By the formula's charges, its Ir has four 5d electrons, and in an octahedron spin–orbit coupling usually leaves such an ion with no moment (J = 0). So the real crystal may well have no moments on Ir, and no order of them. In our tests K₂OsBr₆ and Ba₂YIrO₆ kept their moments even with the coupling, though both are really non-magnetic (Warzanowski et al., doi:10.1103/PhysRevB.108.125120, 2023; and Hammerath et al., arXiv:1707.06027, 2017)."]}, "run_times": {"this_property": ["HSE06 single point with band energies (10 atoms, 98 k-points, bands at 6 k-points, spin-polarised): 38 s on 16 vCPUs (AMD EPYC)."]}}